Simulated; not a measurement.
{"formula": "NiFe2I8", "space_group": "C2/m", "property": "altermagnetism and spin splitting", "method": {"name": "r²SCAN+U+rVV10 (U = 2.4 eV on Ni and 2.5 eV on Fe)", "program": "dft", "known_error": "Its classing of a given order agreed with a second analysis for all 137 antiferromagnets in our tests, so it is as sure as the calculated order and structure."}, "notes": ["The values leave out spin–orbit coupling.", "The remaining notes are on the crystal's structure and ground state.", "In our tests on five chlorides and bromides, the gap in r²SCAN with a U was up to 1.5 eV too narrow.", "With spin–orbit coupling a gap in r²SCAN+U+rVV10 is usually too narrow, so it needn't be nearer the real one than the gap without.", "r²SCAN+U+rVV10 can choose the wrong magnetic order, or give one to a crystal that really has none."], "caution": "The crystal's structure or ground state is in some doubt; see the notes after the results.", "structure": {"cell": {"a": 14.177, "b": 8.479, "c": 6.741, "beta": 91.99}, "sites": [["Ni", "2a", 0, 0, 0], ["Fe", "4i", 0.1714, 0, 0.6173], ["I", "4i", 0.1674, 0, 0.2362], ["I", "4i", 0.3421, 0, 0.725], ["I", "8j", 0.08, 0.2321, 0.7684]], "relaxed_in": "r²SCAN+U+rVV10 (U = 2.4 eV on Ni and 2.5 eV on Fe)", "starting_structure": "a calculated one from the Open Quantum Materials Database"}, "values": {"is_altermagnet": false, "largest_spin_moment_within_a_sphere_μB": 3.78}, "ground_state": {"method": "r²SCAN+U+rVV10", "program": "dft", "energy_above_hull_meV_per_atom": 92, "magnetic_order": "antiferromagnetic"}, "notes_on_the_results": {"notes": ["In the calculated order, spins are opposed in all of the Fe–Ni pairs at 3.61 Å and in all at 4.75 Å. The real crystal's pattern can be another.", "It isn't an altermagnet, since a translation takes one spin's atoms to the other's, which makes the two spins' bands the same at every k-point. None of the orders that were searched is one.", "The remaining notes are on the crystal's structure and ground state.", "The crystal's relaxation moved far from the starting structure.", "The ground state's band edges weren't searched for again with spin–orbit coupling, so its gap with that may be too wide."]}}